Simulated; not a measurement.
{"material": "amorphous SiO₂/largely crystalline HfO₂ with an oxide layer of 75% Lu and 25% La", "family": "dipole layers between amorphous silica and largely crystalline hafnia", "design": {"dopant": "La", "codopant": "Lu", "share": 75}, "added_cations_1e14_per_cm2": {"La": 1.81, "Lu": 5.44}, "method": "Learned potentials made this structure. NEP89 quenched the two films, and PET-MAD relaxed them, and then, with every mass set to 25 u, melted the middle of the stack at 5000 K, held it at 3200 K for 4.5 ps, cooled it to 1400 K in 9 ps and then to 100 K, and relaxed it. r²SCAN at 500 eV (PAW, Γ point, dipole correction) then relaxed it for up to 12 steps, towards 0.12 eV/Å. Atoms tagged 0 stayed where the potentials put them, and those tagged 2 moved as one body. The undoped stacks' and crystalline oxides' values were calculated beforehand in the DFT code, with the same PAW files. A threshold shift is the vacuum step of a blank, which is the same stack with a layer of HfO₂, less this stack's.", "check_against_measurements": "This method missed its check: for six elements, differences between mean shifts were 0.32 V off, where 0.25 was allowed and predicting no change gives 0.44. That supports a large change's direction, and not its size. The other quantities are unchecked. No measured shift was compared for Lu.", "limits": "There is no silicon channel, gate metal or fixed charge, and the layer was put at the interface by hand. The potentials have no explicit long-range electrostatics. PET-MAD's energies favour large dipoles more than r²SCAN's do, so it probably exaggerates differences between layers. The slab's free faces can set its gap. The melt's height is fixed by an assumed volume for each oxide, which the added thickness mostly repeats.", "note": "This is one small glass. Its step scatters from glass to glass by 0.6 to 1.2 V, depending on the layer, so only the mean of many is a prediction. A state's shares are as the DFT code divides it among the atoms, and another division would give other shares.", "zero_of_the_shifts": "The blank only adds HfO₂ to HfO₂, which should shift nothing, yet its vacuum step lies 0.26 ± 0.05 V from that of the stack with no layer, for an unknown cause. So the zero of these shifts is unsure by about that much, and those from the blank were mostly more negative than the measured ones.", "threshold_shift_of_all_cells_V": {"mean": -0.294, "standard_error": 0.073, "cells": 128, "mean_from_the_stack_with_no_layer": -0.029}, "r2SCAN": {"vacuum_step_hafnia_less_silica_eV": 0.036, "slab_gap_eV": 3.793, "highest_filled_state_shares": {"O": 0.95, "Si": 0.0, "Hf": 0.04, "Lu": 0.0, "La": 0.0}, "lowest_empty_state_shares": {"O": 0.67, "Si": 0.28, "Hf": 0.0, "Lu": 0.03, "La": 0.01}, "threshold_shift_V": -1.012, "largest_force_left_eV_per_angstrom": 0.064, "dopants": {"La": {"effective_coordination_number": 5.72, "oxygen_bond_angstrom": 2.392, "share_of_its_oxygens_on_Si": 0.08, "share_of_its_oxygens_on_Hf": 0.75}, "Lu": {"effective_coordination_number": 4.55, "oxygen_bond_angstrom": 2.168, "share_of_its_oxygens_on_Si": 0.41, "share_of_its_oxygens_on_Hf": 0.59}}, "Si_O_Si_bridges": 44, "oxygens_on_one_Si": 8, "O_O_bonds": 0}, "structure_from_the_learned_potentials": {"cell_angstrom": [10.5, 10.5, 29.0], "elements": "O O O O O O Si O Si Si Si O O O O O Si Si Si O O O O O O Si Si Si O O O Si O O O O Si O O O O Si O O O O Si Si O O Si Si O O Si O O O O O Si Si Si Si O O O Si O O O Si O O Hf O O Hf O Hf O O O Hf O Hf O O O O Hf O Hf Hf Hf Hf O O O O O O Hf O O O Hf O Hf O O O O Hf O O Hf Hf O O O Hf O O Hf O Hf O O O Hf Hf O O O Hf Hf O O O O Hf O O Lu Lu O O Lu O O La O O Lu Lu O La O O Lu O O O", "tags": "10111001101101000101001001100010000101111001000010001111001111100101010121112212222122111221211121121122211112112222121221122112211122122111222111111111111111111111", "positions_angstrom": [[7.895, 2.65, 9.894], [5.072, 6.774, 6.515], [4.597, 6.717, 10.09], [7.212, 4.152, 12.16], [8.595, 8.358, 15.859], [7.881, 7.636, 6.178], [1.552, 8.604, 6.52], [5.678, 8.864, 10.684], [3.231, 5.78, 9.752], [4.148, 9.952, 6.353], [8.209, 0.135, 11.717], [8.752, 4.268, 14.398], [2.979, 3.093, 6.422], [4.939, 0.183, 12.58], [3.766, 5.393, 8.245], [9.77, 1.144, 8.61], [4.413, 2.364, 6.654], [5.703, 9.235, 12.252], [8.202, 1.289, 9.013], [1.554, 4.231, 13.044], [1.189, 4.68, 8.004], [5.832, 3.13, 6.346], [9.717, 10.255, 12.223], [2.469, 7.542, 7.385], [9.342, 5.638, 5.457], [7.775, 5.069, 13.398], [1.786, 8.61, 14.113], [9.357, 4.074, 5.903], [6.7, 7.83, 8.369], [0.802, 9.751, 7.384], [1.645, 6.342, 9.69], [0.252, 5.694, 8.865], [4.373, 0.968, 5.805], [9.897, 6.681, 7.864], [2.63, 5.498, 5.922], [7.339, 6.786, 10.603], [3.447, 0.871, 8.807], [7.947, 1.635, 12.273], [0.677, 9.904, 10.041], [5.659, 2.29, 11.143], [8.895, 6.063, 12.61], [7.42, 2.819, 6.626], [1.883, 1.278, 8.624], [3.38, 2.436, 12.376], [0.444, 3.66, 5.815], [4.423, 2.023, 8.242], [1.805, 4.212, 6.547], [0.62, 0.262, 8.623], [7.31, 9.563, 12.51], [3.784, 10.035, 7.945], [9.432, 7.019, 6.324], [6.34, 7.835, 6.792], [0.721, 9.372, 15.106], [9.681, 5.464, 10.087], [6.033, 7.493, 9.872], [3.164, 4.56, 10.81], [8.34, 2.939, 5.217], [7.462, 1.465, 7.559], [5.242, 8.252, 13.405], [3.717, 0.681, 10.38], [4.386, 1.429, 11.644], [8.896, 6.564, 11.027], [3.026, 4.066, 12.388], [3.541, 6.37, 6.97], [8.438, 3.956, 7.301], [7.94, 0.083, 10.097], [2.795, 9.296, 5.648], [7.175, 2.757, 11.358], [5.598, 9.187, 6.228], [9.793, 7.919, 11.056], [0.24, 7.899, 5.781], [0.229, 9.198, 11.423], [7.75, 3.017, 21.764], [3.634, 4.715, 20.073], [2.185, 6.554, 19.675], [0.48, 4.724, 16.116], [7.75, 10.018, 21.765], [3.911, 1.263, 22.262], [3.494, 3.018, 18.105], [1.246, 6.512, 23.357], [7.794, 1.265, 23.722], [10.278, 6.514, 21.963], [10.277, 3.014, 21.965], [7.463, 3.018, 19.643], [2.541, 4.763, 23.733], [1.246, 3.012, 23.357], [1.142, 8.347, 19.752], [9.526, 1.268, 16.222], [8.903, 1.379, 20.106], [7.793, 4.764, 23.72], [6.501, 3.012, 23.351], [6.009, 10.013, 18.079], [9.164, 4.763, 22.249], [2.196, 2.995, 19.709], [4.779, 4.786, 18.303], [7.452, 9.982, 19.651], [0.1, 1.262, 23.778], [4.348, 0.87, 16.291], [8.823, 8.166, 20.029], [5.354, 1.262, 23.783], [3.124, 9.389, 14.685], [8.671, 6.205, 17.84], [1.247, 10.012, 23.358], [0.099, 4.764, 23.779], [2.5, 6.516, 21.776], [0.898, 3.013, 18.034], [10.247, 4.766, 18.287], [8.915, 4.791, 20.057], [4.888, 1.235, 18.322], [10.276, 10.012, 21.966], [8.785, 10.2, 18.21], [3.658, 1.231, 20.024], [5.024, 10.012, 21.97], [6.5, 6.511, 23.351], [2.541, 1.266, 23.734], [5.353, 8.261, 23.782], [4.885, 8.217, 18.395], [9.164, 1.263, 22.25], [1.07, 1.25, 19.877], [2.499, 3.017, 21.774], [7.751, 6.516, 21.764], [7.544, 6.441, 19.631], [6.331, 4.707, 19.785], [2.541, 8.265, 23.731], [3.913, 8.262, 22.26], [0.896, 6.398, 18.09], [10.066, 1.322, 18.342], [5.353, 4.762, 23.782], [7.793, 8.264, 23.719], [0.993, 10.362, 17.769], [2.204, 10.017, 19.667], [2.354, 0.107, 16.213], [0.099, 8.261, 23.779], [5.024, 3.012, 21.97], [6.085, 2.938, 17.862], [6.501, 10.011, 23.352], [9.164, 8.262, 22.249], [3.431, 9.835, 18.028], [6.364, 1.289, 19.82], [6.13, 6.434, 18.018], [5.025, 6.512, 21.968], [3.911, 4.762, 22.261], [2.499, 10.018, 21.775], [1.088, 4.726, 19.896], [2.308, 3.613, 16.324], [0.305, 5.358, 14.178], [6.692, 5.846, 14.331], [8.787, 3.072, 18.054], [9.099, 10.15, 14.969], [3.668, 8.334, 20.134], [1.386, 8.894, 12.515], [10.11, 8.275, 17.875], [5.353, 8.017, 16.18], [3.612, 6.564, 18.266], [7.222, 6.88, 16.212], [5.345, 9.893, 15.139], [6.344, 8.195, 19.804], [7.718, 2.556, 15.952], [4.078, 4.9, 13.248], [7.151, 0.526, 15.044], [4.359, 6.382, 14.621], [1.907, 1.788, 15.508], [1.928, 7.007, 14.318], [4.167, 4.918, 16.255]]}, "structure_after_r2SCAN": {"cell_angstrom": [10.5, 10.5, 29.0], "elements": "O O O O O O Si O Si Si Si O O O O O Si Si Si O O O O O O Si Si Si O O O Si O O O O Si O O O O Si O O O O Si Si O O Si Si O O Si O O O O O Si Si Si Si O O O Si O O O Si O O Hf O O Hf O Hf O O O Hf O Hf O O O O Hf O Hf Hf Hf Hf O O O O O O Hf O O O Hf O Hf O O O O Hf O O Hf Hf O O O Hf O O Hf O Hf O O O Hf Hf O O O Hf Hf O O O O Hf O O Lu Lu O O Lu O O La O O Lu Lu O La O O Lu O O O", "tags": "10111001101101000101001001100010000101111001000010001111001111100101010121112212222122111221211121121122211112112222121221122112211122122111222111111111111111111111", "positions_angstrom": [[7.91, 2.657, 9.845], [5.072, 6.774, 6.515], [4.547, 6.709, 10.09], [7.182, 4.119, 12.007], [8.614, 8.114, 15.492], [7.881, 7.636, 6.178], [1.552, 8.604, 6.52], [5.656, 8.875, 10.581], [3.204, 5.755, 9.74], [4.148, 9.952, 6.353], [8.205, 0.088, 11.658], [8.693, 4.265, 14.248], [2.979, 3.093, 6.422], [4.968, 0.127, 12.531], [3.766, 5.393, 8.245], [9.77, 1.144, 8.61], [4.413, 2.364, 6.654], [5.706, 9.186, 12.164], [8.202, 1.289, 9.013], [1.525, 4.109, 12.866], [1.189, 4.68, 8.004], [5.832, 3.13, 6.346], [9.714, 10.184, 12.155], [2.469, 7.542, 7.385], [9.342, 5.638, 5.457], [7.723, 5.04, 13.228], [1.788, 8.43, 13.905], [9.357, 4.074, 5.903], [6.7, 7.83, 8.369], [0.802, 9.751, 7.384], [1.625, 6.346, 9.687], [0.252, 5.694, 8.865], [4.373, 0.968, 5.805], [9.897, 6.681, 7.864], [2.63, 5.498, 5.922], [7.273, 6.719, 10.546], [3.447, 0.871, 8.807], [7.947, 1.593, 12.207], [0.682, 9.866, 9.986], [5.661, 2.199, 11.052], [8.857, 6.048, 12.495], [7.42, 2.819, 6.626], [1.883, 1.278, 8.624], [3.389, 2.365, 12.313], [0.444, 3.66, 5.815], [4.423, 2.023, 8.242], [1.805, 4.212, 6.547], [0.62, 0.262, 8.623], [7.324, 9.476, 12.393], [3.784, 10.035, 7.945], [9.432, 7.019, 6.324], [6.34, 7.835, 6.792], [0.713, 9.174, 14.88], [9.65, 5.418, 10.035], [5.987, 7.47, 9.845], [3.107, 4.437, 10.652], [8.34, 2.939, 5.217], [7.462, 1.465, 7.559], [5.262, 8.143, 13.246], [3.706, 0.609, 10.357], [4.397, 1.355, 11.608], [8.839, 6.539, 10.923], [3.008, 3.976, 12.243], [3.541, 6.37, 6.97], [8.438, 3.956, 7.301], [7.926, 0.059, 10.044], [2.795, 9.296, 5.648], [7.158, 2.701, 11.284], [5.598, 9.187, 6.228], [9.705, 7.906, 10.886], [0.24, 7.899, 5.781], [0.191, 9.124, 11.318], [7.751, 2.823, 21.384], [3.628, 4.529, 19.702], [2.188, 6.368, 19.309], [0.511, 4.534, 15.818], [7.751, 9.824, 21.384], [3.912, 1.069, 21.881], [3.493, 2.818, 17.757], [1.247, 6.318, 22.976], [7.795, 1.071, 23.341], [10.279, 6.32, 21.582], [10.278, 2.82, 21.584], [7.46, 2.835, 19.29], [2.542, 4.569, 23.352], [1.248, 2.818, 22.977], [1.146, 8.162, 19.395], [9.552, 1.161, 15.882], [8.886, 1.164, 19.716], [7.794, 4.571, 23.339], [6.502, 2.818, 22.971], [6.0, 9.839, 17.609], [9.165, 4.569, 21.868], [2.184, 2.795, 19.351], [4.779, 4.596, 17.974], [7.462, 9.809, 19.25], [0.101, 1.069, 23.397], [4.285, 0.787, 15.968], [8.826, 7.986, 19.634], [5.355, 1.068, 23.402], [3.139, 9.178, 14.439], [8.688, 6.002, 17.49], [1.248, 9.818, 22.977], [0.1, 4.57, 23.398], [2.501, 6.322, 21.395], [0.901, 2.808, 17.673], [10.266, 4.576, 17.947], [8.915, 4.6, 19.695], [4.872, 1.082, 17.973], [10.277, 9.818, 21.585], [8.764, 10.023, 17.771], [3.652, 1.031, 19.653], [5.026, 9.819, 21.589], [6.501, 6.318, 22.97], [2.542, 1.072, 23.353], [5.354, 8.068, 23.402], [4.874, 8.024, 18.06], [9.165, 1.069, 21.869], [1.058, 1.066, 19.538], [2.5, 2.823, 21.394], [7.752, 6.323, 21.384], [7.554, 6.25, 19.283], [6.33, 4.505, 19.458], [2.542, 8.071, 23.35], [3.914, 8.068, 21.879], [0.908, 6.212, 17.736], [10.064, 1.149, 17.98], [5.354, 4.568, 23.402], [7.794, 8.07, 23.338], [0.989, 10.193, 17.442], [2.201, 9.834, 19.307], [2.33, -0.056, 15.893], [0.1, 8.068, 23.399], [5.026, 2.819, 21.589], [6.088, 2.773, 17.505], [6.502, 9.818, 22.971], [9.165, 8.069, 21.868], [3.433, 9.63, 17.653], [6.359, 1.087, 19.428], [6.131, 6.222, 17.722], [5.026, 6.318, 21.587], [3.912, 4.568, 21.88], [2.5, 9.825, 21.394], [1.089, 4.529, 19.536], [2.319, 3.376, 15.955], [0.265, 5.27, 13.963], [6.583, 5.759, 14.086], [8.79, 2.907, 17.71], [9.09, 9.98, 14.732], [3.66, 8.143, 19.767], [1.369, 8.71, 12.324], [10.128, 8.088, 17.546], [5.333, 7.764, 15.922], [3.611, 6.381, 17.899], [7.244, 6.669, 15.928], [5.403, 9.736, 15.091], [6.356, 8.044, 19.422], [7.711, 2.427, 15.632], [4.074, 4.854, 13.011], [7.159, 0.366, 14.811], [4.289, 6.301, 14.452], [1.844, 1.578, 15.11], [1.925, 6.832, 14.102], [4.154, 4.714, 15.936]]}, "run_times": ["melt and quench of 2 cells with the learned potential PET-MAD, 64 runs (164 atoms): 2,063 to 4,478 s each on 4 vCPUs (AMD EPYC, Intel Xeon).", "r²SCAN relaxation, 128 runs (164 atoms): 134 to 1,118 s each on 16 vCPUs (AMD EPYC, Intel Xeon).", "HSE06 single point, 4 runs (164 atoms): 460 to 933 s each on 16 vCPUs (AMD EPYC, Intel Xeon)."]}